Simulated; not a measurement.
{"material": "amorphous Sr₀.₈Zr₀.₂O₁.₂ on GaN", "family": "amorphous insulators on GaN and silicon carbide", "design": {"channel": "GaN", "host": "Sr", "guest": "Zr", "share": 0.2, "nitrogen": 0}, "what": "one cell of amorphous Sr₀.₈Zr₀.₂O₁.₂", "formula": "Sr36Zr9O54", "method": "Quenched from the melt with the learned potential PET-MAD, which also gave the vibrations, and relaxed with its cell in r²SCAN (our DFT code). The gap with vibrations is from one snapshot, so its difference from the gap at rest is noisy. A gap is at Γ. It passes over one filled level for every 20 anions, and up to as many empty ones that are spread over fewer than ten atoms. Our DFT code is version 0.2.0, and VASP is version 6.6.1, in our patched build r10. PET-MAD gives forces in two ways, as the gradient of its energy and by a quicker direct prediction, which needn't agree with it. This cell was quenched with the gradient, and the glasses in the method's own check against measurements with the direct forces. The optical permittivity is from r²SCAN in VASP.", "check_against_measurements": {"summary": "Barriers for holes were compared with 18 photoemission values from three groups, mostly of simple oxides on GaN. A change of insulator within one group's values was 0.63 eV off, against 1.03 eV for predicting no change, but among the metal oxides alone it was hardly better than predicting no change. Barriers for electrons failed the same check (1.6 eV off, no better than no change), and oxynitrides, the interface's own dipole and the other properties are unchecked.", "properties": {"barrier for holes": {"bar": "missed, with an error in a change of 0.63 eV, where 0.5 was allowed and predicting no change gives 1.03", "least_change_taken_as_resolved": "0.65 eV"}}, "failed": {"barrier for electrons": "an error in a change of 1.63 eV, against a bar of 0.50 and 1.60 for predicting no change"}}, "known_limit": "Against 12 measured cases on GaN and SiC, ten of this method's conduction edges were within about 0.8 eV, as often high as low. MgO's was about 3 eV too low, and that of an oxide of Al and Ti 1.5 eV too high. So a change in the barrier for electrons between insulators was no better than predicting none.", "caveats": ["By our own rule, a cell is partly crystallised if its cations' strongest Bragg peak is over half a perfect crystal's. Glassy ones have 0.15 to 0.4 of it, and some lie between.", "The hybrid's gaps of these glasses can miss those of real films by about 2 eV either way. Silica's is 9.9 eV against a measured 8.9 (Afanas'ev and Stesmans, 2000), and MgO's barriers on GaN are 2.3 eV for holes and 0.1 for electrons, against a measured 1.2 and 2.8 (Supardan and colleagues, 2019)."], "quench_ps": 14.1, "partly_crystallised": false, "density_g_cm3": 4.4, "optical_permittivity_zz": 3.36, "gap_ev": {"r2scan": 3.051, "hse06": 3.982, "dielectric_dependent_pbe0": 5.108, "dielectric_dependent_pbe0_with_vibrations": 5.122}, "cations": {"Sr": {"anions_around": 5.583, "median_bond_angstrom": 2.521}, "Zr": {"anions_around": 5.111, "median_bond_angstrom": 2.045}}, "largest_force_left_ev_angstrom": 0.034, "structure_from_learned_potential": {"lattice_angstrom": [[12.203, 0.0, 0.0], [0.0, 12.203, 0.0], [0.0, 0.0, 12.203]], "sites_fractional": [["Sr", 0.6003, 0.0597, 0.8567], ["Sr", 0.7241, 0.2723, 0.7217], ["Sr", 0.6546, 0.7894, 0.3627], ["Sr", 0.587, 0.118, 0.3471], ["Sr", 0.2846, 0.236, 0.3635], ["O", 0.3733, 0.5075, 0.6095], ["O", 0.5088, 0.2302, 0.7142], ["Sr", 0.3292, 0.0089, 0.0978], ["O", 0.9891, 0.0877, 0.0029], ["O", 0.9785, 0.0057, 0.5054], ["O", 0.6763, 0.5831, 0.3187], ["O", 0.0197, 0.6022, 0.2529], ["O", 0.276, 0.1154, 0.9247], ["Sr", 0.1022, 0.1783, 0.862], ["O", 0.5675, 0.9779, 0.4928], ["O", 0.1826, 0.8452, 0.7292], ["O", 0.1691, 0.3615, 0.2098], ["O", 0.7003, 0.8431, 0.8234], ["Sr", 0.3183, 0.9276, 0.8464], ["O", 0.0763, 0.3725, 0.9262], ["Sr", 0.1009, 0.7665, 0.1181], ["O", 0.657, 0.7977, 0.0737], ["Sr", 0.8683, 0.9037, 0.1843], ["O", 0.4139, 0.3999, 0.3512], ["Sr", 0.3692, 0.5955, 0.3815], ["O", 0.6892, 0.0817, 0.6687], ["Sr", 0.0907, 0.188, 0.1493], ["Sr", 0.5054, 0.5387, 0.7857], ["O", 0.4406, 0.0003, 0.6968], ["O", 0.2106, 0.0701, 0.2532], ["Zr", 0.8426, 0.5848, 0.2686], ["O", 0.4935, 0.9279, 0.9626], ["O", 0.0464, 0.8924, 0.2725], ["Zr", 0.8606, 0.1914, 0.9848], ["O", 0.9037, 0.6092, 0.8201], ["Sr", 0.7711, 0.4526, 0.5203], ["Sr", 0.3416, 0.6748, 0.0015], ["Zr", 0.096, 0.0223, 0.3706], ["O", 0.7324, 0.3101, 0.9327], ["O", 0.8789, 0.4415, 0.3501], ["Sr", 0.8865, 0.9516, 0.8797], ["O", 0.1077, 0.0832, 0.6933], ["O", 0.2339, 0.3441, 0.7486], ["Zr", 0.5342, 0.0949, 0.607], ["Sr", 0.9164, 0.4186, 0.8045], ["Sr", 0.8071, 0.7255, 0.697], ["Sr", 0.8396, 0.2485, 0.2961], ["O", 0.1652, 0.5619, 0.7376], ["Sr", 0.3672, 0.9487, 0.4118], ["O", 0.1805, 0.326, 0.5176], ["O", 0.7349, 0.9865, 0.3031], ["Sr", 0.2795, 0.1643, 0.6356], ["O", 0.2092, 0.0745, 0.4796], ["O", 0.153, 0.8547, 0.4975], ["O", 0.1777, 0.5705, 0.4897], ["O", 0.1546, 0.5924, 0.9827], ["O", 0.8949, 0.3523, 0.6238], ["Sr", 0.5381, 0.8229, 0.6249], ["Sr", 0.5006, 0.3608, 0.5516], ["Sr", 0.0159, 0.4609, 0.0959], ["O", 0.4613, 0.0051, 0.2468], ["O", 0.7166, 0.7882, 0.5429], ["O", 0.5428, 0.4144, 0.107], ["O", 0.7512, 0.0663, 0.9908], ["O", 0.6703, 0.2904, 0.4518], ["Sr", 0.3888, 0.2617, 0.8726], ["Sr", 0.6001, 0.3985, 0.3008], ["Sr", 0.6126, 0.9882, 0.1234], ["Zr", 0.2215, 0.4581, 0.6109], ["O", 0.9482, 0.8089, 0.0019], ["O", 0.9146, 0.282, 0.1141], ["O", 0.3498, 0.4594, 0.9292], ["Zr", 0.6213, 0.2872, 0.0519], ["O", 0.9013, 0.209, 0.8283], ["O", 0.0154, 0.1665, 0.3425], ["O", 0.8189, 0.5462, 0.1164], ["O", 0.3944, 0.6153, 0.1818], ["O", 0.4189, 0.7623, 0.4794], ["Sr", 0.0107, 0.2071, 0.5592], ["Sr", 0.5907, 0.6083, 0.1309], ["Sr", 0.2681, 0.7218, 0.6061], ["Sr", 0.781, 0.9733, 0.5173], ["O", 0.453, 0.7452, 0.8042], ["O", 0.9514, 0.8608, 0.7056], ["O", 0.5174, 0.1801, 0.9966], ["O", 0.6681, 0.2302, 0.1954], ["O", 0.4331, 0.1705, 0.4939], ["O", 0.2491, 0.8399, 0.0181], ["Sr", 0.0262, 0.7438, 0.3984], ["Sr", 0.0654, 0.7226, 0.8398], ["O", 0.5973, 0.6277, 0.9356], ["Sr", 0.08, 0.4423, 0.3661], ["Zr", 0.1956, 0.4693, 0.874], ["Sr", 0.8061, 0.6745, 0.9753], ["Sr", 0.3463, 0.4297, 0.1478], ["Zr", 0.5781, 0.7921, 0.9167], ["Zr", 0.0803, 0.9342, 0.6289], ["O", 0.6405, 0.4579, 0.6681], ["O", 0.8444, 0.7464, 0.3068]]}, "structure_after_r2scan": {"lattice_angstrom": [[12.337, -0.031, 0.087], [-0.031, 12.074, -0.082], [0.087, -0.082, 12.261]], "sites_fractional": [["Sr", 0.6044, 0.0668, 0.8637], ["Sr", 0.7292, 0.2863, 0.726], ["Sr", 0.6537, 0.7875, 0.3676], ["Sr", 0.5867, 0.1156, 0.3556], ["Sr", 0.2873, 0.2332, 0.3619], ["O", 0.3727, 0.5106, 0.6097], ["O", 0.5072, 0.2364, 0.7175], ["Sr", 0.3374, 0.0182, 0.0964], ["O", 0.9805, 0.0936, 0.9908], ["O", 0.9788, 0.9987, 0.4998], ["O", 0.6775, 0.5802, 0.3154], ["O", 0.0189, 0.6022, 0.2529], ["O", 0.271, 0.1129, 0.9155], ["Sr", 0.0995, 0.1794, 0.8588], ["O", 0.57, 0.9772, 0.5005], ["O", 0.1832, 0.8516, 0.7277], ["O", 0.1672, 0.3621, 0.2104], ["O", 0.704, 0.8414, 0.8237], ["Sr", 0.3217, 0.9259, 0.8484], ["O", 0.0986, 0.3703, 0.9369], ["Sr", 0.103, 0.7692, 0.1146], ["O", 0.6627, 0.7955, 0.0741], ["Sr", 0.8639, 0.8969, 0.1874], ["O", 0.4114, 0.3989, 0.3497], ["Sr", 0.3683, 0.5955, 0.3828], ["O", 0.69, 0.0907, 0.672], ["Sr", 0.086, 0.1899, 0.1433], ["Sr", 0.5068, 0.5382, 0.7878], ["O", 0.448, 0.998, 0.7061], ["O", 0.206, 0.0754, 0.2456], ["Zr", 0.8431, 0.5831, 0.2671], ["O", 0.4986, 0.9262, 0.9676], ["O", 0.0446, 0.8911, 0.2696], ["Zr", 0.8538, 0.1994, 0.9828], ["O", 0.9069, 0.6083, 0.814], ["Sr", 0.7678, 0.4551, 0.5145], ["Sr", 0.3481, 0.6813, 0.0048], ["Zr", 0.0954, 0.0233, 0.363], ["O", 0.6991, 0.2744, 0.9277], ["O", 0.8787, 0.441, 0.3473], ["Sr", 0.8836, 0.9456, 0.8865], ["O", 0.098, 0.0892, 0.6859], ["O", 0.2376, 0.3446, 0.7468], ["Zr", 0.5353, 0.0968, 0.6155], ["Sr", 0.9643, 0.4299, 0.7725], ["Sr", 0.8079, 0.7247, 0.6961], ["Sr", 0.8348, 0.2475, 0.2948], ["O", 0.1528, 0.5534, 0.7363], ["Sr", 0.3693, 0.9481, 0.4171], ["O", 0.1814, 0.3235, 0.5175], ["O", 0.7312, 0.9812, 0.3068], ["Sr", 0.2746, 0.1648, 0.6338], ["O", 0.2061, 0.0746, 0.474], ["O", 0.1545, 0.8501, 0.4974], ["O", 0.1795, 0.5686, 0.4901], ["O", 0.161, 0.5999, 0.9783], ["O", 0.8979, 0.3556, 0.609], ["Sr", 0.5384, 0.8201, 0.6286], ["Sr", 0.5007, 0.3615, 0.5547], ["Sr", 0.0194, 0.4631, 0.095], ["O", 0.4594, 0.0064, 0.2534], ["O", 0.7158, 0.7855, 0.5462], ["O", 0.5385, 0.4105, 0.1097], ["O", 0.7526, 0.0614, 0.9943], ["O", 0.6676, 0.2936, 0.4476], ["Sr", 0.387, 0.2594, 0.8746], ["Sr", 0.596, 0.3977, 0.3005], ["Sr", 0.6128, 0.985, 0.1292], ["Zr", 0.2233, 0.4575, 0.6093], ["O", 0.949, 0.8038, 0.0014], ["O", 0.908, 0.2852, 0.1124], ["O", 0.3566, 0.4633, 0.9286], ["Zr", 0.605, 0.2727, 0.0599], ["O", 0.9032, 0.2487, 0.837], ["O", 0.0097, 0.1643, 0.3372], ["O", 0.8229, 0.5454, 0.1146], ["O", 0.398, 0.6176, 0.1841], ["O", 0.42, 0.7629, 0.4825], ["Sr", 0.0103, 0.2042, 0.5478], ["Sr", 0.5928, 0.6063, 0.1303], ["Sr", 0.2654, 0.7235, 0.6029], ["Sr", 0.7802, 0.9733, 0.5213], ["O", 0.4572, 0.7435, 0.8115], ["O", 0.9533, 0.8597, 0.7047], ["O", 0.4935, 0.1678, 0.0166], ["O", 0.6628, 0.2224, 0.1988], ["O", 0.4331, 0.1673, 0.5006], ["O", 0.2536, 0.8455, 0.0217], ["Sr", 0.0229, 0.7459, 0.3977], ["Sr", 0.0662, 0.7251, 0.8375], ["O", 0.6017, 0.6249, 0.9357], ["Sr", 0.0776, 0.4419, 0.3673], ["Zr", 0.2054, 0.4717, 0.8752], ["Sr", 0.8071, 0.6663, 0.9708], ["Sr", 0.3447, 0.432, 0.1484], ["Zr", 0.5836, 0.7917, 0.9189], ["Zr", 0.0787, 0.9345, 0.6255], ["O", 0.6394, 0.4621, 0.6633], ["O", 0.843, 0.7447, 0.3122]]}, "run_times": ["r²SCAN and HSE06 on the channel's crystal in our DFT code (4 atoms): 11 s on 16 vCPUs (Intel Xeon).", "melt and quench of the insulator on the channel with PET-MAD, 10 runs (287 atoms): 1,394 to 1,712 s each on 16 vCPUs (AMD EPYC).", "r²SCAN relaxation of the stack in our DFT code, 10 runs (377 atoms): 481 to 1,239 s each on 16 vCPUs (AMD EPYC, Intel Xeon).", "melt, quench and vibrations of the glass with PET-MAD, on its energy's gradient, 6 runs (99 atoms): 2,313 to 2,457 s each on 4 vCPUs (AMD EPYC).", "r²SCAN relaxation of the glass in our DFT code, 6 runs (99 atoms): 194 to 724 s each on 16 vCPUs (AMD EPYC, Intel Xeon).", "levels of the glass in our DFT code, once with HSE06 and twice with dielectric-dependent PBE0, 6 runs (99 atoms): 250 to 419 s each on 16 vCPUs (AMD EPYC)."]}